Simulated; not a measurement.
{"formula": "Nb2Cr3Fe", "space_group": "R-3m", "property": "magnetic ground state among collinear orders", "method": {"name": "r²SCAN", "program": "dft", "known_error": "On metals of V to Ni other than oxides and halides in our tests, it told rightly whether a magnet has a net moment or is an antiferromagnet in 82 of 96, made strong magnets' net moments 14% too large on average, and gave moments to 13 of 22 that have no magnetic order. Its competing phases and elements may have used any of our builds. Put on one zero, their energies agreed within 0.13 meV per atom in nine of ten, but about one magnetic run in fifty ended in another state."}, "notes": ["The moments are spins alone, and a site's is that within a sphere whose radius is about 0.4 of its atom's shortest bond.", "r²SCAN puts the magnetic metals Cr, Fe and Co too low in energy beside many of their compounds, so one that has been made can seem unstable, most of all where that element is among its competing phases.", "Plain r²SCAN's moments in the antiferromagnetic metals that we tested were about right where the measured ones are large, but 1 to 2 μB too high where those are about 2 μB or less. Plain r²SCAN also gives moments, small or large, to many metals that have no magnetic order."], "caution": "Some of these results are doubtful; see the notes after them.", "values": {"magnetic_order": "antiferromagnetic", "kind_of_order_is_decided_in_this_method": false, "net_moment_μB_per_formula_unit": 0.0, "site_moments_μB": {"Nb": [0.04, -0.04], "Cr": [0.59, -0.59, 0.0], "Fe": [2.5, -2.5]}, "list_of_orders": [{"order": "parallel spins", "energy_meV_per_magnetic_atom": 0}, {"order": "the ground state's order (spins opposed in 2/3 of the Fe–Fe pairs at 4.81 Å and 1/3 at 4.97 Å)", "energy_meV_per_magnetic_atom": 1.5}, {"order": "spins opposed in 2/3 of the Fe–Fe pairs at 4.81 Å and 2/3 at 4.97 Å", "energy_meV_per_magnetic_atom": 26}, {"order": "spins opposed in none of the Fe–Fe pairs at 4.81 Å and all at 4.97 Å", "energy_meV_per_magnetic_atom": 63}]}, "structure": {"cell": {"a": 4.811, "c": 12.348}, "sites": [["Nb", "6c", 0, 0, 0.3762], ["Cr", "9d", 0.5, 0, 0.5], ["Fe", "3a", 0, 0, 0]], "relaxed_in": "r²SCAN", "starting_structure": "a calculated one from the Alexandria database"}, "ground_state": {"method": "r²SCAN", "program": "dft", "energy_above_hull_meV_per_atom": 133}, "notes_on_the_results": {"notes": ["By their coarse meshes of k-points, the list's energies can be several meV off.", "The magnetic order is undecided, since the lowest states are too close to rank with confidence. One of them has a net moment of 3.4 μB per formula unit, and the values are for another. Spins are parallel out to 2.48 Å, and opposed in all of the Cr–Cr pairs at 4.17 Å and in half of the Cr–Fe pairs at 4.21 Å. The spins form alternating (101) layers, 3.9 Å apart.", "This is the lowest state found from 16 collinear starts. The list's distances and energies, per magnetic atom, are from rougher runs with fewer k-points, on the structure relaxed from parallel spins. With the two compared states relaxed and with the full k-points, this state lies 0.5 meV per magnetic atom below parallel spins. The list leaves out the state without moments, which lies at +164. The atoms that count as magnetic here are 2/3 of the Cr and all of the Fe.", "In its magnetic order, a distortion strains the crystal by up to 1.1%, which is averaged out in the structure that is given."]}}